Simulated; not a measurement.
{"formula": "SrH4P2O6", "space_group": "P-1", "property": "refractive index and optical absorption", "method": {"name": "r²SCAN+rVV10 by independent particles, moved to HSE06's gap, without excitons, local fields, phonons or spin–orbit coupling", "program": "dft", "known_error": "In our tests on 54 crystals with direct gaps over 1.2 eV, it missed the refractive index measured below the gap by 3% on average, while Abbe numbers were about a quarter too high, and absorption near the edge was often only half the measured."}, "notes": ["Local fields would lower the index and the absorption most for light polarised perpendicular to its layers. In our tests on four layered semiconductors, that index less the one within the layers was 0.2 to 0.6 too high, so a large birefringence may be half the real one, and a small one many times too small or of the wrong sign.", "The onsets share the error of HSE06's gap. In our tests on 19 crystals other than halides to which it gave over 6 eV, HSE06 missed the measured gap, mostly an edge of absorption, by 0.65 eV on average, and was usually too narrow.", "Coordinates of k are in the reciprocal axes of the conventional cell.", "The remaining notes are on the crystal's structure and ground state.", "The gap in r²SCAN+rVV10 is typically 20 to 30% too narrow, by our tests."], "values": {"refractive_index_at_long_wavelengths": 1.59, "electronic_permittivity": 2.53, "refractive_index_at_589_nm": 1.6, "refractive_index_at_589_nm_by_polarisation": {"at 53° from c": 1.57, "at 43° from c": 1.61, "at 25° from b": 1.63}, "birefringence_at_long_wavelengths": 0.052, "birefringence_at_589_nm": 0.054, "abbe_number": 74, "onset_of_direct_absorption_at_1_per_μm_eV": 8.52, "onset_above_band_gap_eV": 0.1, "onset_of_direct_absorption_at_10_per_μm_eV": 8.69, "direct_absorption_at_589_nm_per_μm": 0, "efficiency_of_an_ideal_solar_cell_0.5_μm_thick_by_direct_absorption_percent": 0.0}, "structure": {"cell": {"a": 5.801, "b": 7.171, "c": 7.777, "alpha": 96.42, "beta": 104.84, "gamma": 107.02}, "sites": [["Sr", "2i", 0.1649, 0.2872, 0.4588], ["H", "2i", 0.0895, 0.7305, 0.0809], ["H", "2i", 0.2668, 0.0328, 0.942], ["H", "2i", 0.3481, 0.6045, 0.9469], ["H", "2i", 0.4397, 0.0503, 0.7099], ["P", "2i", 0.1735, 0.7623, 0.2708], ["P", "2i", 0.4511, 0.7259, 0.8377], ["O", "2i", 0.0736, 0.5717, 0.3326], ["O", "2i", 0.0978, 0.928, 0.3506], ["O", "2i", 0.275, 0.1395, 0.0386], ["O", "2i", 0.2891, 0.8567, 0.7847], ["O", "2i", 0.4734, 0.82, 0.3193], ["O", "2i", 0.4862, 0.6018, 0.6842]], "relaxed_in": "r²SCAN+rVV10", "starting_structure": "a measured one from the Crystallography Open Database"}, "ground_state": {"method": "r²SCAN+rVV10", "program": "dft", "energy_above_hull_meV_per_atom": 5, "magnetic_order": "none"}, "notes_on_the_results": {"notes": ["Every transition is moved up by 1.22 eV, which makes the least direct gap 8.50 eV, as in HSE06. The band gap in HSE06 is 8.43 eV, and without phonons nothing is absorbed between the two.", "The transition across r²SCAN+rVV10's least direct gap, at a point near k = (0.03, −0.06, 0.45), is weak: its Kane energy 2|p|²/m is 0.42 eV, as a mean over polarisations. The first transition at that point whose mean Kane energy is 1 eV or more lies 0.29 eV higher.", "The polarisations' onsets lie close together: their spread, from where one reaches 1 per μm to where all do, is 0.06 eV.", "Up to 16 eV, the mean ε₂, smoothed, has peaks of 3.0 at 10.6 eV and 3.0 at 13.0 eV."]}, "run_times": {"this_property": ["HSE06 single point with band energies (26 atoms, 18 k-points, bands at 10 k-points): 23 s on 16 vCPUs (AMD EPYC).", "r²SCAN+rVV10 single point with independent-particle optics, 2 runs (26 atoms, 60 k-points): 14 s (1 k-point for the optics, 62 empty bands) and 2.7 min (87 empty bands) on 16 vCPUs (AMD EPYC).", "Together these used 54 vCPU-minutes."]}}